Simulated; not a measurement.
{"material": "Gd on InAlAs₂(001)", "family": "semiconductors under one contact", "design": {"semiconductor": "InAlAs2", "face": "(001)", "contact": "Gd"}, "name": "Gd on InAlAs₂(001)", "semiconductor": "InAlAs2", "semiconductor_face": "(001)", "contact": "Gd", "contact_structure": "hcp", "contact_space_group": "P6_3/mmc", "spin": "none, so any magnetic order is left out", "terminating_element": null, "segregated_element": null, "method": "Periodic cells of alternating semiconductor and contact, each with two interfaces and its own orientation of the contact, which takes the strain. The learned potential PET-MAD chose each cell's endings and arrangement. Our DFT code then relaxed all but the semiconductor's middle in r²SCAN (PAW, 480 eV). A barrier joins r²SCAN's Fermi level to the bulk's HSE06 band edges through the electrostatic potential in that middle, with spin–orbit coupling in the valence edge. It and the interface energy are means of the cell's two interfaces. The interface energy is against the bulk semiconductor and the strained contact, whose strain energy is the learned potential's, at the chemical potentials given, which are in the middle of any range that is left free, and against the pure element for any added atoms. That with no reservoir has each cell at the potentials that favour it least, of those that the two crystals allow with the difference between the two mixed elements held as given. A relaxation has settled once its forces are under 0.12 eV/Å and the next step promises under 0.03 eV, or once they are under 0.35 eV/Å and two steps have gained under 0.03 eV.", "check_against_measurements": {"summary": "The calculated electron barriers were compared with 84 published values, for cleanly laid metals and a few silicides on 16 semiconductors, and their difference between two semiconductors under one contact was 0.42 eV off (root mean square), or 0.38 eV without two partly finished cases. Diamond, SiC, GaN and ZnO were then set aside, as their barriers had been 0.6 to 1.2 eV off in separate checks of changing the contact, and on the other eleven it was 0.30 eV off, against 0.58 eV for predicting none, with barriers that were 0.16 eV too low on average, and nearly 0.4 eV on ZnS, ZnTe and CdTe. The difference between two contacts on one III–V crystal was worse than predicting none, and so was that between two nitrides or other such compounds on Si or Ge. On Ge, counting a later comparison, six of the seven contacts that were calculated under 0.35 eV measure 0.49 to 0.60. The ordered alloys, InAs, GaSb, AlSb, AlP, BP, BAs, BeTe, CdSe, the polar faces of CdS, compound contacts on any of these but Si and Ge, hole barriers, interface energies and the effect of changing the face are unchecked.", "properties": {"electron barrier": {"bar": "missed, with an error in a change of 0.42 eV, against a bar of 0.40 and 1.50 for predicting no change, once two partly finished cases are counted", "least_change_taken_as_resolved": "0.45 eV"}}, "failed": {"a barrier's change between two contacts on one III–V crystal": "an error in a change of 0.22 eV, against a bar of 0.40 and 0.17 for predicting no change", "a barrier's change between two nitrides or other such compounds on Si or Ge": "an error in a change of 0.36 eV, against a bar of 0.40 and 0.26 for predicting no change"}}, "known_limit": "Where our DFT code holds a lanthanide's 4f shell in the core, it uses pslibrary's PAW files with an added f projector. That projector was set by agreement with VASP, so a repeat in VASP isn't wholly independent.", "notes": ["arsenic's chemical potential is against its layers as r²SCAN relaxed them, which lie much further apart than in grey arsenic", "the 4f electrons of Gd are held in the core, as for a trivalent atom", "every interface is clean and at 0 K; the search lets the outer 3 to 4 Å of each crystal mix, which for a reactive metal can take up most or all of the contact, as that may be only 11 Å thick", "the search is short and can miss the lowest arrangement, and the barriers have no image lowering or band bending", "the k-mesh is shifted to leave out the zone's centre, so states at a band's very edge aren't sampled; a negative barrier means that the Fermi level lies in the band, and its size is rough", "VASP supplied the band edges' small steps from the k-mesh to the true extrema, and the spin–orbit shift", "the learned potential was given Y in place of Gd", "the two mixed elements' chemical potentials differ as the energies of formation of InAs and AlAs do, or as nearly as the contact allows", "InAlAs₂ is an ordered crystal, which stands for the alloy with equal parts"], "caution": "Some of these results are doubtful; see the notes after them.", "electron_barrier_eV": 0.46, "hole_barrier_eV": 0.9, "hse06_band_gap_eV": 1.36, "interface_energy_J_per_m2": -3.51, "interface_energy_with_no_reservoir_J_per_m2": -3.17, "values_are": "means over the cells", "cells_without_a_result": 0, "barrier_standard_error_eV": 0.14, "barrier_standard_error_is": "from the 0.14 eV by which such a contact's cells usually scatter", "chemical_potentials_against_the_elements_eV": {"In": -0.37, "Al": -0.85, "As": -0.37, "Gd": 0.0}, "cells": [{"contact_face": "(10-10)", "contact_strains_percent": [6.8, 3.5], "area_angstrom2": 69.1, "formula": "Al16As39Gd25In15", "electron_barrier_eV": 0.46, "hole_barrier_eV": 0.9, "interface_energy_J_per_m2": -3.51, "rough_electron_barriers_at_the_semiconductors_upper_and_lower_faces_from_the_field_in_its_middle_eV": [0.39, 0.53], "depth_of_the_deepest_atom_whose_bonding_differs_from_the_bulks_angstrom": 4.5, "k_mesh": [4, 2, 1], "largest_force_eV_per_angstrom": 0.088, "relaxation_settled": true, "thickest_mixed_layer_angstrom": 6.9, "contact_atoms": 25, "contact_atoms_over_3.6_angstrom_from_the_semiconductors": 1, "structure_from_the_learned_potential": {"lattice_angstrom": [[4.156, 4.156, 0.0], [-8.311, 8.311, 0.0], [-3.866, -0.364, 36.397]], "species": ["As", "Gd", "Gd", "As", "As", "As", "Gd", "As", "Gd", "Gd", "In", "Gd", "Gd", "Gd", "As", "As", "As", "In", "As", "In", "Al", "Al", "Al", "Al", "As", "As", "As", "As", "In", "In", "In", "In", "As", "As", "As", "As", "Al", "Al", "Al", "Al", "As", "As", "As", "As", "In", "In", "In", "In", "As", "As", "As", "As", "Al", "Al", "Al", "Al", "As", "As", "As", "As", "In", "In", "In", "In", "As", "As", "As", "Gd", "Al", "Gd", "As", "Al", "As", "As", "Gd", "Gd", "Al", "As", "Gd", "Gd", "Gd", "As", "Gd", "Al", "As", "As", "Gd", "Gd", "Gd", "Gd", "Gd", "Gd", "Gd", "Gd", "Gd"], "cartesian_positions_angstrom": [[-0.861, 3.548, -16.641], [-2.565, 6.168, -15.407], [-0.488, 3.07, -13.82], [1.789, 4.983, -13.907], [-6.902, 8.804, -13.843], [-2.502, 8.798, -13.387], [-4.829, 10.851, -13.57], [-2.428, 4.995, -12.706], [-4.736, 6.919, -12.99], [-0.198, 6.967, -12.417], [1.036, 4.01, -11.303], [-7.104, 9.096, -10.898], [-2.859, 9.19, -10.555], [-2.899, 5.472, -9.851], [-5.074, 7.218, -10.221], [-4.918, 11.112, -10.752], [-0.749, 7.583, -9.518], [1.205, 5.755, -9.076], [-0.263, 2.053, -8.689], [-8.608, 6.099, -8.046], [-0.152, 8.883, -7.179], [-4.126, 7.547, -7.557], [-0.073, 0.233, -7.077], [0.021, 4.082, -7.3], [-2.199, 8.304, -5.951], [-6.158, 8.307, -6.016], [1.995, 4.146, -5.81], [-2.13, 4.174, -6.013], [-2.078, 6.233, -4.298], [-6.233, 6.233, -4.298], [2.078, 2.078, -4.298], [2.078, 6.233, -4.298], [0.0, 6.233, -2.695], [-4.156, 6.233, -2.695], [-4.156, 10.389, -2.695], [0.0, 2.078, -2.695], [0.0, 8.311, -1.348], [-4.156, 8.311, -1.348], [0.0, 0.0, -1.348], [0.0, 4.156, -1.348], [-2.078, 8.311, 0.0], [-6.233, 8.311, 0.0], [2.078, 4.156, 0.0], [-2.078, 4.156, 0.0], [-2.078, 6.233, 1.603], [-6.233, 6.233, 1.603], [2.078, 2.078, 1.603], [2.078, 6.233, 1.603], [0.0, 6.233, 3.206], [-4.156, 6.233, 3.206], [-4.156, 10.389, 3.206], [0.0, 2.078, 3.206], [0.0, 8.311, 4.554], [-4.156, 8.311, 4.554], [0.0, 0.0, 4.554], [0.0, 4.156, 4.554], [-2.093, 8.424, 5.866], [-6.22, 8.317, 5.964], [2.095, 3.983, 5.913], [-2.078, 4.156, 5.959], [-2.785, 6.398, 7.305], [2.029, 6.063, 7.375], [-5.798, 6.269, 7.573], [-6.041, 10.314, 7.681], [-0.212, 6.451, 8.942], [-0.015, 2.236, 9.122], [-3.834, 10.265, 9.367], [-2.225, 4.264, 9.517], [0.064, 0.075, 10.211], [-1.769, 8.322, 10.642], [-3.796, 6.211, 10.826], [0.036, 5.389, 11.178], [2.256, 4.446, 11.9], [-6.594, 8.602, 12.192], [0.038, 2.535, 12.198], [-4.432, 10.47, 12.535], [-5.311, 6.498, 12.762], [-0.391, 7.166, 12.822], [-2.44, 5.042, 13.164], [1.357, 5.682, 14.481], [-2.266, 8.476, 14.591], [-0.548, 3.495, 14.859], [-6.646, 8.148, 15.075], [-4.183, 6.359, 15.329], [-4.59, 10.326, 15.485], [0.296, 7.98, 16.022], [1.272, 2.874, 16.996], [-1.514, 5.722, 16.856], [-4.526, 8.419, 17.722], [-2.299, 2.626, 18.122], [-5.499, 5.233, 17.854], [-8.201, 7.95, 18.46], [0.273, 4.363, 20.015], [-3.02, 5.821, 20.145], [-5.906, 9.7, 20.446]]}, "structure_relaxed_in_r2scan": {"lattice_angstrom": [[4.156, 4.156, 0.0], [-8.311, 8.311, 0.0], [-3.952, -0.273, 36.53]], "species": ["As", "Gd", "Gd", "As", "As", "As", "Gd", "As", "Gd", "Gd", "In", "Gd", "Gd", "Gd", "As", "As", "As", "In", "As", "In", "Al", "Al", "Al", "Al", "As", "As", "As", "As", "In", "In", "In", "In", "As", "As", "As", "As", "Al", "Al", "Al", "Al", "As", "As", "As", "As", "In", "In", "In", "In", "As", "As", "As", "As", "Al", "Al", "Al", "Al", "As", "As", "As", "As", "In", "In", "In", "In", "As", "As", "As", "Gd", "Al", "Gd", "As", "Al", "As", "As", "Gd", "Gd", "Al", "As", "Gd", "Gd", "Gd", "As", "Gd", "Al", "As", "As", "Gd", "Gd", "Gd", "Gd", "Gd", "Gd", "Gd", "Gd", "Gd"], "cartesian_positions_angstrom": [[-0.699, 3.412, -16.727], [-2.484, 6.035, -15.503], [-0.447, 2.957, -13.837], [1.708, 4.995, -13.877], [-6.874, 8.822, -13.84], [-2.522, 8.804, -13.421], [-4.791, 10.9, -13.655], [-2.38, 4.954, -12.7], [-4.685, 6.892, -13.109], [-0.208, 6.996, -12.544], [1.014, 3.978, -11.286], [-7.092, 9.076, -10.891], [-2.874, 9.166, -10.577], [-2.841, 5.458, -9.832], [-5.053, 7.152, -10.336], [-4.922, 11.093, -10.798], [-0.679, 7.602, -9.583], [1.171, 5.698, -9.059], [-0.313, 2.052, -8.68], [-8.605, 6.085, -8.076], [-0.167, 8.863, -7.19], [-4.111, 7.568, -7.525], [-0.102, 0.193, -7.076], [-0.012, 4.056, -7.264], [-2.182, 8.303, -5.925], [-6.166, 8.319, -6.01], [1.972, 4.153, -5.787], [-2.157, 4.171, -5.984], [-2.078, 6.233, -4.298], [-6.233, 6.233, -4.298], [2.078, 2.078, -4.298], [2.078, 6.233, -4.298], [0.0, 6.233, -2.695], [-4.156, 6.233, -2.695], [-4.156, 10.389, -2.695], [0.0, 2.078, -2.695], [0.0, 8.311, -1.348], [-4.156, 8.311, -1.348], [0.0, 0.0, -1.348], [0.0, 4.156, -1.348], [-2.078, 8.311, 0.0], [-6.233, 8.311, 0.0], [2.078, 4.156, 0.0], [-2.078, 4.156, 0.0], [-2.078, 6.233, 1.603], [-6.233, 6.233, 1.603], [2.078, 2.078, 1.603], [2.078, 6.233, 1.603], [0.0, 6.233, 3.206], [-4.156, 6.233, 3.206], [-4.156, 10.389, 3.206], [0.0, 2.078, 3.206], [0.0, 8.311, 4.554], [-4.156, 8.311, 4.554], [0.0, 0.0, 4.554], [0.0, 4.156, 4.554], [-2.092, 8.506, 5.811], [-6.221, 8.263, 5.959], [2.094, 3.962, 5.884], [-2.069, 4.202, 5.971], [-2.73, 6.558, 7.349], [2.083, 6.055, 7.321], [-5.746, 6.239, 7.695], [-6.049, 10.272, 7.65], [-0.1, 6.475, 8.9], [-0.006, 2.243, 9.082], [-3.934, 10.267, 9.345], [-2.206, 4.368, 9.305], [0.006, 0.076, 10.16], [-1.736, 8.304, 10.535], [-3.83, 6.249, 10.756], [0.054, 5.442, 11.129], [2.225, 4.469, 11.897], [-6.648, 8.55, 12.182], [0.02, 2.526, 12.113], [-4.459, 10.418, 12.426], [-5.319, 6.522, 12.728], [-0.424, 7.144, 12.808], [-2.486, 5.046, 13.11], [1.373, 5.686, 14.521], [-2.274, 8.483, 14.588], [-0.539, 3.522, 14.79], [-6.79, 8.101, 15.144], [-4.191, 6.355, 15.329], [-4.675, 10.216, 15.365], [0.277, 7.997, 16.035], [1.319, 2.878, 16.96], [-1.525, 5.737, 16.92], [-4.546, 8.406, 17.73], [-2.256, 2.591, 18.125], [-5.549, 5.246, 17.887], [-8.226, 8.074, 18.602], [0.407, 4.364, 19.981], [-3.056, 5.871, 20.18], [-5.784, 9.592, 20.484]]}}], "notes_on_the_results": {"notes": ["in cell 1 the two interfaces together are rich in the semiconductor's anions, as the search could choose among a face's endings and add atoms; a real contact with fewer to draw on could have another barrier", "in its cell the two crystals have mixed, so the interface isn't abrupt: the barrier there is that of the mixed layer found, and not of the contact's own crystal and face, and the interface energy includes the heat of that reaction, as far as this thin cell and short search let it go", "the search could add or remove atoms at the chemical potentials given, as if from a reservoir, and the interface energy includes what that gained; had the two crystals been their only source, with pure elements left over or the alloy's proportions shifted, the same cells would give −3.17 J/m², or less if those elements reacted in turn", "in cell 1 the thin contact has sheared, changed its structure or lost its order, as most atoms in its middle have left its crystal's sites, and the interface energy includes what that gained", "along (001) this ordered alloy is a stack of pure planes, and the search tried only three of each face's four endings, so which parent compound's layer meets the contact, and a surplus of up to a plane, may come from that limit or from only a slight preference"]}, "run_times": ["structure search with the learned potential PET-MAD, 3 runs (95 to 152 atoms): 435 to 705 s each on 16 vCPUs (AMD EPYC, Intel Xeon).", "r²SCAN relaxation in our DFT code (95 atoms): 338 s on 16 vCPUs (AMD EPYC).", "r²SCAN single point in our DFT code (95 atoms): 188 s on 16 vCPUs (AMD EPYC)."]}